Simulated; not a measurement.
{"formula": "SrSO4", "space_group": "Pnma", "property": "orbital make-up of the electronic states", "method": {"name": "r²SCAN, with Löwdin's projections of the states", "program": "our DFT code", "known_error": "In our tests on 61 crystals, our DFT code and VASP agreed within 0.05 eV on a centre and 1 point on a share nine times in ten, but another choice of orbitals often changes a share by 10 to 60% of itself, and typically moves a centre by 0.1 eV, or by 0.3 for an early metal's d and 0.7 for a metal's p."}, "notes": ["Our DFT code projects the states on free atoms' orbitals, made orthogonal by Löwdin's method, and our own script averages over energy, so counts and shares are approximate.", "A shell's centre is the mean energy of the middle 80% of its filled states, over all its element's atoms, and its marks are the means around their 10% and 90% points. Its count includes its share of the bonds, so a formally empty shell has one too.", "What a shell has below the lowest energy that is counted, as in the 2s bands of N, O and F, is left out, so its count can be short.", "Energies are from the valence-band top, and states are counted down to −12 eV. A shell may have gaps between its marks, so its centre is a mean and needn't be a level. Weight in a distant band can pull a mark far out, and the centre too.", "The shares of the highest filled and the lowest empty state are means over any states that are degenerate with them. Those within 0.3 eV can differ, since a flatter band nearby can outweigh that state.", "The empty d shell of Sr is projected on for the shares, and not for the counts.", "The d shell of Sr is wide enough to take in part of the neighbours' states, so its weight in the filled states can be too high.", "The remaining notes are on the crystal's structure and ground state.", "The gap in r²SCAN is typically 20 to 30% too narrow, by our tests."], "caution": "Some of these results are doubtful; see the notes after them.", "structure": {"cell": {"a": 8.361, "b": 5.353, "c": 6.884}, "sites": [["Sr", "4c", 0.1838, 0.25, 0.1572], ["S", "4c", 0.0629, 0.25, 0.6842], ["O", "4c", 0.1952, 0.25, 0.5421], ["O", "4c", 0.4057, 0.25, 0.9095], ["O", "8d", 0.0781, 0.0249, 0.8104]], "relaxed_in": "r²SCAN", "starting_structure": "a measured one from the Crystallography Open Database"}, "values": {"filled_shells": {"S 3p": {"electrons_per_atom": 1.2, "centre_eV": -5.9, "lower_mark_eV": -6.3, "upper_mark_eV": -4.4}, "O 2p": {"electrons_per_atom": 4.9, "centre_eV": -2.63, "lower_mark_eV": -6.4, "upper_mark_eV": -0.3}}, "shares_within_0.3_eV_of_the_valence_band_top_percent": {"O 2p": 98, "Sr 4d": 1, "the rest": 1}, "shares_within_0.3_eV_of_the_conduction_band_bottom_percent": {"Sr 4d": 5, "O 2p": 4, "S 3p": 1, "the rest": 90}, "shares_of_the_highest_filled_state_percent": {"O 2p": 99, "the rest": 1}, "shares_of_the_lowest_empty_state_percent": {"Sr 4d": 3, "O 2p": 3, "S 3p": 1, "the rest": 93}}, "ground_state": {"method": "r²SCAN", "program": "our DFT code", "energy_above_hull_meV_per_atom": 0, "magnetic_order": "none"}, "notes_on_the_results": {"notes": ["The rest of the states lies in shells that aren't named, such as most elements' outer s, or in no orbital, as between the atoms. At the conduction-band bottom it is so large that the named shells are a poor description. Most metals' empty p shells aren't projected on, so their neighbours' counts and shares take in part of that weight."]}, "run_times": {"this_property": ["Our DFT code, r²SCAN single point with density of states, 2 runs (24 atoms, 60 k-points, 616-point k-mesh for the density of states): 24 to 26 s each on 16 vCPUs (AMD EPYC).", "Of these, the runs added for the analysis of the shells (methods run: r²SCAN) used 6.9 vCPU-minutes.", "Of these, the runs added for the analysis of the band edges (methods run: r²SCAN) used 6.4 vCPU-minutes.", "A calculation may also rest on runs that weren't added for it."]}}